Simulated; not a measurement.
{"formula": "NiCr2S4", "space_group": "C2/m", "property": "Bader charges", "method": {"name": "r²SCAN, with Bader's analysis of the density", "program": "our DFT code", "known_error": "In our tests on over 100 crystals, our DFT code's and VASP's mean charges of an element differed by 0.01 e in the median, and by about 0.3 e at most, in perchlorates, where our DFT code's match a calculation with all the electrons."}, "notes": ["Sites are numbered by element in the order of the structure's list, and are given only where an element's atoms differ by 0.05 e or more.", "A Bader charge is not an oxidation state: in a salt it's usually smaller, and in an alloy it also counts how the atoms share the space.", "Our own script averages the atoms' charges, and gives any maximum of the density on a bond between two like atoms of a non-metal or metalloid to those atoms.", "The remaining notes are on the crystal's structure and ground state.", "A non-collinear magnetic order, of which none was calculated, may be lower.", "r²SCAN's large moments can open a gap in a chalcogenide or pnictide of Fe, Co or Ni that is really a metal, as FeSe is, though a real gap may also be over twice as wide.", "r²SCAN can choose the wrong magnetic order, or give one to a crystal that really has none."], "caution": "The crystal's structure or ground state is in some doubt; see the notes after the results.", "structure": {"cell": {"a": 12.468, "b": 3.445, "c": 5.898, "beta": 116.99}, "sites": [["Ni", "2a", 0, 0, 0], ["Cr", "4i", 0.262, 0, 0.2817], ["S", "4i", 0.1208, 0, 0.4475], ["S", "4i", 0.3656, 0, 0.0214]], "relaxed_in": "r²SCAN", "starting_structure": "a measured one from the Crystallography Open Database"}, "values": {"mean_charges_e": {"Ni": 0.86, "Cr": 1.38, "S": -0.91}, "charges_of_unlike_sites_e": {"S1": -0.88, "S2": -0.93}, "mean_basin_volumes_Å3": {"Ni": 10.2, "Cr": 9.4, "S": 21.0}}, "ground_state": {"method": "r²SCAN", "program": "our DFT code", "energy_above_hull_meV_per_atom": 0, "magnetic_order": "antiferromagnetic", "kind_of_order_is_decided_in_this_method": false}, "notes_on_the_results": {"notes": ["The remaining notes are on the crystal's structure and ground state.", "The magnetic order is undecided, since the lowest states are too close to rank with confidence."]}, "run_times": {"this_property": ["Our DFT code, r²SCAN single point with Bader charges (14 atoms, 225 k-points, spin-polarised): 19 s on 16 vCPUs (AMD EPYC)."]}}